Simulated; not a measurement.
{"formula": "Ag2MnSiSe4", "space_group": "I-42m", "property": "effective masses", "method": {"name": "r²SCAN+rVV10 without spin–orbit coupling or phonons, as the bare bands' conductivity masses, averaged over each edge's carriers at 300 K", "program": "The DFT code and BoltzTraP2 26.3.1", "known_error": "We have no test on magnets, whose masses depend strongly on the functional."}, "notes": ["A carrier's mass is the harmonic mean over directions.", "The distance to the next band is the least at one k-point, among the states within 0.1 eV of the edge.", "The masses are averaged over magnetic domains.", "The moments are held in their order, which a real crystal may have lost at 300 K. Another order, even of nearly the same energy, can halve or double a heavy mass.", "The remaining notes are on the crystal's structure and ground state.", "Without a U, the gap in r²SCAN+rVV10 of a compound with moments on an open d shell can be several times too narrow.", "r²SCAN+rVV10 can choose the wrong magnetic order, or give one to a crystal that really has none."], "structure": {"cell": {"a": 5.687, "c": 12.095}, "sites": [["Ag", "4d", 0, 0.5, 0.25], ["Mn", "2a", 0, 0, 0], ["Si", "2b", 0, 0, 0.5], ["Se", "8i", 0.2301, 0.2301, 0.3887]], "relaxed_in": "r²SCAN+rVV10", "starting_structure": "a calculated one from the Alexandria database"}, "values": {"electron_mass_mₑ": 0.25, "electron_masses_by_direction_mₑ": {"in the ab plane": 0.24, "along c": 0.29}, "electron_density_of_states_mass_mₑ": 0.24, "effective_density_of_conduction_states_at_300_K_per_cm3": 2.9e+18, "distance_to_the_next_conduction_band_of_its_spin_eV": 0.88, "hole_mass_mₑ": 1.5, "hole_masses_by_direction_mₑ": {"in the ab plane": 1.2, "along c": 4.0}, "hole_density_of_states_mass_mₑ": 3.8, "effective_density_of_valence_states_at_300_K_per_cm3": 1.9e+20, "distance_to_the_next_valence_band_of_its_spin_eV": 0.0}, "ground_state": {"method": "r²SCAN+rVV10", "program": "dft", "energy_above_hull_meV_per_atom": 43, "magnetic_order": "antiferromagnetic"}, "notes_on_the_results": {"notes": ["The magnetic cell is twice as large as the crystal's primitive cell. That folds the bands, so the next band can be the same one, brought from another wavevector.", "The remaining notes are on the crystal's structure and ground state.", "Another structure of this formula, one from the Materials Project in space group Pmn2_1, lies 17 meV per atom below the crystal."]}, "run_times": {"this_property": ["r²SCAN+rVV10 single point with band energies, 6 runs (16 atoms, 128 k-points, spin-polarised): from 38 s (bands at 43 k-points) to 3.1 min (bands at 320 k-points) on 16 vCPUs (AMD EPYC), summing to 12 min.", "BoltzTraP2, band interpolation and Boltzmann transport (16 atoms, 10 bands, 714 irreducible k-points): 21 s on 4 vCPUs (Intel Xeon).", "Together these used 3.3 vCPU-hours."]}}